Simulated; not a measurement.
{"formula": "YCu8In3", "space_group": "R3m", "property": "Bader charges", "method": {"name": "r²SCAN, with Bader's analysis of the density", "program": "our DFT code", "known_error": "In our tests on over 100 crystals, our DFT code's and VASP's mean charges of an element differed by 0.01 e in the median, and by about 0.3 e at most, in perchlorates, where our DFT code's match a calculation with all the electrons."}, "notes": ["Sites are numbered by element in the order of the structure's list, and are given only where an element's atoms differ by 0.05 e or more.", "A Bader charge is not an oxidation state: in a salt it's usually smaller, and in an alloy it also counts how the atoms share the space.", "Our own script averages the atoms' charges, and gives any maximum of the density on a bond between two like atoms of a non-metal or metalloid to those atoms.", "Electrons between the atoms, as in an electride, count as an atom's unless the density has a maximum there."], "structure": {"cell": {"a": 5.024, "c": 24.829}, "sites": [["Y", "3a", 0, 0, 0], ["Cu", "3a", 0, 0, 0.1872], ["Cu", "3a", 0, 0, 0.6879], ["Cu", "9b", 0.1657, 0.8343, 0.772], ["Cu", "9b", 0.1675, 0.8325, 0.269], ["In", "3a", 0, 0, 0.3779], ["In", "3a", 0, 0, 0.4997], ["In", "3a", 0, 0, 0.8738]], "relaxed_in": "r²SCAN", "starting_structure": "a calculated one from the Alexandria database"}, "values": {"mean_charges_e": {"Y": 1.64, "Cu": -0.29, "In": 0.22}, "charges_of_unlike_sites_e": {"Cu1": -0.18, "Cu2": -0.4, "Cu3": -0.26, "Cu4": -0.31, "In1": 0.03, "In2": 0.43, "In3": 0.2}, "mean_basin_volumes_Å3": {"Y": 14.3, "Cu": 13.8, "In": 18.8}}, "ground_state": {"method": "r²SCAN", "program": "our DFT code", "energy_above_hull_meV_per_atom": 12, "magnetic_order": "none"}, "run_times": {"this_property": ["Our DFT code, r²SCAN single point with Bader charges (12 atoms, 500 k-points): 71 s on 4 vCPUs (AMD EPYC)."]}}